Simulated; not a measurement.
{"formula": "NaFeO2", "space_group": "Pna2_1", "property": "relaxed structure and ground state", "method": {"name": "MS2", "program": "VASP 6.6.1", "in_general": "The crystal is relaxed with density functional theory in VASP, a plane-wave PAW code, using MS2, a meta-GGA functional, with spin. DFT starts from a learned potential's guess (PET-MAD or PET-OMat) where that lies near the starting structure, and from the starting structure too where the guess goes far. A few collinear magnetic orders are tried wherever a moment survives, and the relaxation keeps the starting symmetry unless such an order lowers it. All this is at 0 K, for perfectly ordered crystals, without zero-point energy, spin–orbit coupling, a Hubbard U or long-range dispersion forces. VASP gives the energies, forces and stresses, and our own optimiser moves the atoms and the cell, with the stress corrected for the finite cutoff. In our tests, runs on one structure settled in states up to 0.17 eV per atom apart, and volumes were up to 8% too small."}, "values": {"volume_Å3_per_atom": 13.42, "density_g_per_cm3": 3.43, "formation_energy_eV_per_atom": -1.57, "band_gap_eV": 2.36, "least_direct_gap_eV": 2.38, "magnetic_order": "antiferromagnetic", "net_spin_moment_μB_per_formula_unit": 0.0, "largest_atomic_spin_moment_μB": 3.45}, "structure": {"cell": {"a": 5.667, "b": 7.037, "c": 5.384}, "sites": [["Na", "4a", 0.0784, 0.1224, 0], ["Fe", "4a", 0.0678, 0.6272, 0.0113], ["O", "4a", 0.0446, 0.5885, 0.3517], ["O", "4a", 0.1153, 0.1614, 0.4287]], "relaxed_in": "MS2", "starting_structure": "a measured one from the Crystallography Open Database", "before_relaxation": {"space_group": "Pna2_1", "cell": {"a": 5.672, "b": 7.136, "c": 5.377}, "sites": [["Na", "4a", 0.084, 0.151, 0], ["Fe", "4a", 0.062, 0.63, 0.011], ["O", "4a", 0.043, 0.584, 0.35], ["O", "4a", 0.12, 0.153, 0.438]]}}, "measured": ["Measured at an unlisted temperature: a = 5.672 Å, b = 7.136 Å and c = 5.377 Å (Bertaut et al., Journal de physique, 1964; COD 1008191). The relaxed volume is 1.4% smaller. In the measured cell, the relaxed fractional coordinates put every atom within 0.21 Å of its measured place."], "notes_on_the_results": {"notes": ["Relaxed NaFeO₂: space group Pna2_1, 16 atoms in the primitive cell, 13.42 Å³ per atom, 3.43 g/cm³", "Neighbours: Na has 4 O (2 at 2.29, 1 at 2.31 and 1 at 2.33 Å) [NaO₄ tetrahedron, angles 105 to 124°; 1 more O at 3.09 Å]. Fe has 4 O (2 at 1.86 and 2 at 1.87 Å) [FeO₄ tetrahedron]. O1 has 2 Fe at 1.86 Å (127° apart) and 2 Na at 2.29 Å. O2 has 2 Fe at 1.87 Å (126° apart) and 2 Na at 2.31 and 2.33 Å. The shortest Na–Fe distance is 3.27 Å, Na–Na 3.32 Å and Fe–Fe 3.32 Å.", "DFT ends in this structure both from the starting structure and from a learned potential's guess.", "Formation energy: −1.570 eV per atom, from bcc Na (space group Im-3m), ferromagnetic bcc Fe (space group Im-3m) and O₂ molecules.", "Magnetism: antiferromagnetic, with no net moment. Spins are opposed in all of the Fe–Fe pairs at 3.32 Å. The spins form alternating (010) layers, 1.8 Å apart. The moments within atomic spheres, whose radii are about 0.4 of each atom's shortest bond and so grow with it, are Fe ±3.45 μB.", "This is the lowest state found from 14 collinear starts. On the structure relaxed from parallel spins, rougher runs with fewer k-points give the states these energies in meV per Fe, by the share of Fe–Fe pairs that are opposed: this order (all at 3.32 Å, all at 3.36 Å and all at 6.10 Å), −418; all at 3.32 Å, half at 3.36 Å and half at 6.10 Å, −322; half at 3.32 Å, all at 3.36 Å and none at 6.10 Å, −321; half at 3.32 Å, all at 3.36 Å and all at 6.10 Å, −320; parallel, 0. With each relaxed and with the full k-points, this state lies 454 meV per Fe below parallel spins. The list leaves out further states, from −222 up.", "Band gap (MS2): 2.36 eV, indirect, from the zone-boundary point k = (0, 0.5, 0.5) to the zone-boundary point k = (0.5, 0.5, 0.5). The least direct gap is 2.38 eV, at the zone-boundary point k = (0.5, 0.5, 0.5). Here k is in the reciprocal axes of the conventional cell."]}, "run_times": {"this_calculation": ["VASP, MS2 single point, 10 runs (16 atoms, light settings): from 6.8 min (24 k-points, spin-polarised) to 13 min (48 k-points, spin-polarised) on 4 vCPUs, summing to 98 min.", "VASP, MS2 single point, 13 runs (spin-polarised): from 5.0 min (16 atoms, 48 k-points, light settings) to 39 min (32 atoms, 3×3×3 k-mesh, light settings) on 16 vCPUs, summing to 3.4 h.", "The learned potential PET-OMat, finite-difference Hessian to precondition DFT's relaxation, 3 runs (16 atoms): 10 to 13 s each on 4 vCPUs (AMD EPYC), summing to 34 s.", "VASP, MS2 relaxation, 3 runs (16 atoms, spin-polarised): from 17 min (48 k-points, 3 steps) to 40 min (24 k-points, 5 steps) on 16 vCPUs (AMD EPYC), summing to 91 min.", "VASP, MS2 single point with band energies (16 atoms, 96 k-points, bands at 143 k-points, spin-polarised): 63 min on 16 vCPUs (AMD EPYC).", "Together these used 103 vCPU-hours."]}}